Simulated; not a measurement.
{"formula": "ZnInPS", "space_group": "R3m", "property": "point defect", "of": {"defect": "O on P's site"}, "method": {"name": "HSE06 supercell at one k-point, with the atoms held where r²SCAN left them after a search in PBEsol, and corrected for its size", "program": "VASP 6.6.1, with our DFT code for the band gap and the permittivities, and pydefect 0.10.1 for the correction"}, "notes": ["Charges from +1 to −1 were calculated, in a supercell of 48 atoms whose images lie 10.6 Å apart. There, at one mean-value k-point, away from Γ, VASP relaxed ten defect structures with PBEsol, and then, with r²SCAN, the best at each charge that the defect held. A relaxation stops, often at its first step in the second functional, once it is predicted to gain under 4 meV more in the first or 8 meV in the second, and that gain is counted. One that runs out of steps may have up to 50 meV left. The size correction (after Kumagai and Oba) uses a static permittivity of 10.3 to 11.5 by axis.", "Only the nearest neighbours are listed, so longer bonds may be left out.", "The remaining notes are on the crystal's structure and ground state.", "The gap in r²SCAN is typically 20 to 30% too narrow, by our tests."], "caution": "Some of these results are doubtful; see the notes after them.", "structure": {"cell": {"a": 4.033, "c": 19.538}, "sites": [["Zn", "3a", 0, 0, 0], ["In", "3a", 0, 0, 0.4977], ["P", "3a", 0, 0, 0.1196], ["S", "3a", 0, 0, 0.6279]], "relaxed_in": "r²SCAN", "starting_structure": "a calculated one from the Alexandria database"}, "values": {"host_band_gap_eV": 1.69, "stable_charges": null, "transition_levels": [{"charges": "+1/-1", "above_valence_band_eV": null, "below_conduction_band_eV": null}]}, "ground_state": {"method": "r²SCAN", "program": "our DFT code", "energy_above_hull_meV_per_atom": 67, "magnetic_order": "none"}, "notes_on_the_results": {"notes": ["VASP then ran HSE06 on two of the defect's structures and on the perfect cell, with the atoms held. Those are the states that were stable in r²SCAN or might become so, and the hybrid hasn't tested any other charge. The valence-band top is the perfect cell's highest level, moved by r²SCAN's step from its k-point to the true top, and the gap of 1.7 eV is HSE06's by our DFT code.", "As the Fermi level rises through the gap, the defect's charge seems to go from +1 to −1. (+1/−1) isn't settled: at a charge of 0, the search for a trapped electron found only one that has at most a quarter of its orbital on any one atom, and whose depth this method can't give. Whatever that state's energy, the charges +1 and −1 cross 1.54 eV above the valence-band top and 0.15 eV below the conduction-band bottom, so the donor level is at least that deep. The charge of −1 may not be stable at all, since the state at a charge of 0 may lie lower.", "Counting from the valence-band top, the study from r²SCAN's energies, in the same gap, has (+1/−1) unsettled at 1.41 eV.", "At a charge of +1, it has 3 In at 2.17 Å, where P had 1 Zn at 2.34 Å and 3 In at 2.49 Å (of which 1 Zn is now 3.18 Å away), and lies 0.4 Å off the site. At a charge of −1, it has 1 Zn at 1.94 Å and 3 In at 2.20 to 2.34 Å, where P had 1 Zn at 2.34 Å and 3 In at 2.49 Å, and lies 0.5 Å off the site."], "on_the_method": {"known_error": "Twenty donors' levels were 0.13 eV from measured ones on average, but the eight deeper than 0.1 eV were 0.3 off and the worst 1.2."}}, "run_times": {"this_property": ["Our DFT code, r²SCAN single point (4 atoms, 108 k-points): 3 s on 4 vCPUs (AMD EPYC).", "Our DFT code, HSE06 single point (4 atoms, 196 k-points): 11 s on 16 vCPUs (AMD EPYC).", "Our DFT code, r²SCAN single point with band energies (4 atoms, 196 k-points, bands at 4 k-points): 3 s on 4 vCPUs (AMD EPYC).", "Our DFT code, r²SCAN DFPT Γ-point phonons, permittivity and Born charges with their ground state (4 atoms, 256 k-points, 864-point k-mesh for the density and further k-points of its own for the field's response): 21 s on 16 vCPUs (AMD EPYC).", "pydefect, finite-size charge corrections, 17 runs: 2 to 4 s each on 4 vCPUs (AMD EPYC), summing to 46 s.", "Its runs, timed or not, include those on the perfect crystal, and the semilocal search for the defect's structures."]}}